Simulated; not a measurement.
{"formula": "La4Al6O15", "space_group": "C2/c", "property": "spin–orbit splittings at the band edges", "method": {"name": "r²SCAN with spin–orbit coupling", "program": "dft", "known_error": "In our tests on 11 semiconductors with no atom heavier than tellurium, r²SCAN's split-off energies were typically 5% under the measured ones (in Carrier and Wei, arXiv:cond-mat/0403409), while its gaps are usually too narrow, and its spin splittings have had only one test against measurement (Sakano et al., arXiv:1205.3005)."}, "notes": ["The bands, and so the gap, were made self-consistent with spin–orbit coupling, with no atom moved.", "The crystal has an inversion, which with time reversal keeps every level twofold, so no band's spins are split.", "Coordinates of k are in the reciprocal axes of the conventional cell.", "The remaining notes are on the crystal's structure and ground state.", "The gap in r²SCAN is typically 20 to 30% too narrow, by our tests."], "structure": {"cell": {"a": 12.887, "b": 4.997, "c": 21.026, "beta": 93.5}, "sites": [["La", "8f", 0.1361, 0.2055, 0.3004], ["La", "8f", 0.145, 0.2229, 0.1024], ["Al", "8f", 0.0789, 0.2605, 0.6948], ["Al", "8f", 0.0842, 0.2904, 0.9143], ["Al", "8f", 0.1626, 0.1845, 0.4748], ["O", "4e", 0, 0.8867, 0.25], ["O", "8f", 0.0313, 0.1569, 0.6192], ["O", "8f", 0.0726, 0.3926, 0.1977], ["O", "8f", 0.0792, 0.3591, 0.4206], ["O", "8f", 0.1182, 0.1405, 0.988], ["O", "8f", 0.1791, 0.203, 0.8614], ["O", "8f", 0.1989, 0.1042, 0.7071], ["O", "8f", 0.2065, 0.3126, 0.551]], "relaxed_in": "r²SCAN", "starting_structure": "a calculated one from the Alexandria database"}, "values": {"r²SCAN_gap_without_the_coupling_eV": 5.09, "r²SCAN_gap_with_the_coupling_eV": 5.09, "valence_top_at": "zone-boundary point k = (0.5, 0.5, −0.5)", "conduction_bottom_at": "Γ", "valence_spin_splitting_meV": 0, "valence_spin_splitting_coefficient_α_eV_Å": 0, "conduction_spin_splitting_meV": 0, "conduction_spin_splitting_coefficient_α_eV_Å": 0}, "ground_state": {"method": "r²SCAN", "program": "dft", "energy_above_hull_meV_per_atom": 113, "magnetic_order": "none"}, "notes_on_the_results": {"notes": ["Without the coupling, neither edge is a threefold level that lies clear of the other bands, so no split-off energy is given."]}, "run_times": {"this_property": ["r²SCAN+SOC single point with band energies (50 atoms, 15 k-points, with a search for the band edges over many further k-points): 59 s on 16 vCPUs (AMD EPYC)."]}}